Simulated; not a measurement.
{"formula": "HfFe2Al5", "space_group": "I4/mmm", "property": "relaxed structure and formation energy", "method": {"name": "r²SCAN", "program": "dft", "known_error": "On magnetic metals in our tests, it missed measured formation enthalpies by 0.08 eV per atom and volumes by 2% on average. Its competing phases and elements may have used any of our builds. Put on one zero, their energies agreed within 0.13 meV per atom in nine of ten, but about one magnetic run in fifty ended in another state."}, "notes": ["A learned potential took the relaxation's first steps, and DFT finished it. No distortion of lower symmetry was looked for, except any that an order of spins or orbitals brings, so the crystal may be unstable against one.", "The values with spin–orbit coupling rest on a further run, with no atom moved and the spins started along c. All the others leave it out.", "The hull is built from a list of measured and predicted phases of these elements, in the same method. Most of those were relaxed by a learned potential and then loosely by DFT, which in a few left the potential's cell as it was.", "In our tests the cohesive energies of 22 transition metals missed by 0.4 eV per atom on average, and a compound carries its elements' errors in proportion.", "The states at the Fermi level are averaged over about 0.1 eV.", "A label such as Al1 counts that element's sites, in the structure's order.", "The formation energy is relative to hcp Hf, ferromagnetic bcc Fe and fcc Al.", "Our list of phases has no other structure of this formula, so none was compared.", "r²SCAN puts the magnetic metals Cr, Fe and Co too low in energy beside many of their compounds, so one that has been made can seem unstable, most of all where that element is among its competing phases. In our tests, the formation energies of CoSb, Co₂P, Zr₂Co, HfCo₂, FeGe, FeSi and Cr₃Si lay about 0.1 to 0.2 eV per atom above measured ones, but those of Pt's alloys with Cr or Fe (CrPt₃, FePt, FePt₃ and Fe₃Pt) lay about as far below.", "r²SCAN can give a metal moments that are too large, or that the real one lacks, and can choose the wrong order."], "caution": "Some of these results are doubtful; see the notes after them.", "values": {"formation_energy_eV_per_atom": -0.313, "energy_above_hull_meV_per_atom": 70, "cohesive_energy_eV_per_atom": 4.52, "band_gap_eV": 0.0, "states_at_fermi_level_per_eV_per_atom": 0.48, "unenhanced_sommerfeld_coefficient_mJ_per_K2_per_mol_of_atoms": 1.14, "density_g_per_cm3": 5.99, "volume_Å3_per_atom": 14.74, "magnetic_order": "ferromagnetic", "kind_of_order_is_decided_in_this_method": false, "net_moment_μB_per_formula_unit": 4.5, "formation_energy_with_spin_orbit_eV_per_atom": -0.313, "band_gap_with_spin_orbit_eV": 0.0, "states_at_fermi_level_with_spin_orbit_per_eV_per_atom": 0.44, "dimensions_of_bonding": 3, "is_polar": false, "nearest_neighbours_Å": {"Fe–Al": 2.55, "Hf–Al": 2.77}, "neighbours": {"Hf": "12 Al (4 at 2.77 and 8 at 2.90 Å) [cuboctahedron]", "Fe": "8 Al (4 at 2.55 and 4 at 2.64 Å) and 4 Fe at 2.78 Å [cuboctahedron]", "Al1": "4 Hf at 2.77 Å and 8 Al at 2.90 Å [cuboctahedron]", "Al2": "4 Fe (2 at 2.55 and 2 at 2.64 Å), 6 Al (4 at 2.77 and 2 at 2.90 Å) and 2 Hf at 2.90 Å [cuboctahedron]"}, "shortest_distances_of_other_pairs_Å": {"Hf–Fe": 3.77, "Hf–Hf": 3.92}, "lowest_mixture_of_other_formulas": [{"formula": "HfFe4Al8", "space_group": "I4/mmm", "share_of_atoms": 0.812, "formation_energy_eV_per_atom": -0.354, "structure_is_from": "the Materials Project"}, {"formula": "HfAl2", "space_group": "P6_3/mmc", "share_of_atoms": 0.188, "formation_energy_eV_per_atom": -0.512, "structure_is_from": "the Materials Project"}], "energy_above_that_mixture_meV_per_atom": 70}, "structure": {"cell": {"a": 3.922, "c": 15.332}, "sites": [["Hf", "2a", 0, 0, 0], ["Fe", "4e", 0, 0, 0.2456], ["Al", "2b", 0, 0, 0.5], ["Al", "8g", 0, 0.5, 0.1393]], "relaxed_in": "r²SCAN", "before_relaxation": {"source": "a calculated one from the Alexandria database", "space_group": "I4/mmm", "cell": {"a": 4.02, "c": 14.466}, "sites": [["Hf", "2a", 0, 0, 0], ["Fe", "4e", 0, 0, 0.24], ["Al", "2b", 0, 0, 0.5], ["Al", "8g", 0, 0.5, 0.1509]]}}, "notes_on_the_results": {"notes": ["The magnetic order is undecided, since the lowest states are too close to rank with confidence."]}, "run_times": {"relaxation_and_ground_state": ["The learned potential PET-OMat, first guess at the structure, which DFT may not use (8 atoms): 12 s on 4 vCPUs (AMD EPYC).", "r²SCAN single point, 11 runs: from 7 s (8 atoms, 400 k-points, light settings) to 33 s (32 atoms, 24 k-points, spin-polarised) on 4 vCPUs (AMD EPYC), summing to 2.7 min.", "r²SCAN single point, 12 runs (spin-polarised): from 8 s (16 atoms, 200 k-points, light settings) to 47 s (32 atoms, 288 k-points) on 16 vCPUs (AMD EPYC), summing to 4.3 min.", "r²SCAN relaxation, 8 runs (spin-polarised): from 9 s (8 atoms, 400 k-points, 2 steps) to 77 s (32 atoms, 96 k-points, 7 steps) on 16 vCPUs (AMD EPYC), summing to 4.1 min.", "r²SCAN relaxation, 2 runs (8 atoms, 400 k-points): 8 s (2 steps) and 19 s (8 steps) on 4 vCPUs (AMD EPYC).", "r²SCAN single point with band energies (8 atoms, 1,152 k-points, bands at 172 k-points, spin-polarised): 12 s on 16 vCPUs (AMD EPYC).", "r²SCAN single point with density of states (8 atoms, 144 k-points, 1,152-point k-mesh for the density of states, spin-polarised): 17 s on 4 vCPUs (AMD EPYC).", "r²SCAN+SOC single point with density of states (8 atoms, 144 k-points, 1,152-point k-mesh for the density of states): 16 s on 16 vCPUs (AMD EPYC).", "Together these used 2.6 vCPU-hours."]}}